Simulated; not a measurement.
{"formula": "CsSb2F7", "space_group": "C2/c", "property": "orbital make-up of the electronic states", "method": {"name": "r²SCAN, with Löwdin's projections of the states", "program": "our DFT code", "known_error": "In our tests on 61 crystals, our DFT code and VASP agreed within 0.05 eV on a centre and 1 point on a share nine times in ten, but another choice of orbitals often changes a share by 10 to 60% of itself, and typically moves a centre by 0.1 eV, or by 0.3 for an early metal's d and 0.7 for a metal's p."}, "notes": ["Our DFT code projects the states on free atoms' orbitals, made orthogonal by Löwdin's method, and our own script averages over energy, so counts and shares are approximate.", "A shell's centre is the mean energy of the middle 80% of its filled states, over all its element's atoms, and its marks are the means around their 10% and 90% points. Its count includes its share of the bonds, so a formally empty shell has one too.", "What a shell has below the lowest energy that is counted, as in the 2s bands of N, O and F, is left out, so its count can be short.", "Energies are from the valence-band top, and states are counted down to −12 eV, or −17 for Cs 5p and Sb 5s. A shell may have gaps between its marks, so its centre is a mean and needn't be a level. Weight in a distant band can pull a mark far out, and the centre too.", "The shares of the highest filled and the lowest empty state are means over any states that are degenerate with them. Those within 0.3 eV can differ, since a flatter band nearby can outweigh that state.", "The rest of the states lies in shells that aren't named, such as most elements' outer s, or in no orbital, as between the atoms. Most metals' empty p shells aren't projected on, so their neighbours' counts and shares take in part of that weight.", "The empty d shell of Cs isn't projected on, so the other atoms' shares take in part of that weight.", "These states are calculated without spin–orbit coupling, which would split Cs 5p and Sb 5p.", "The remaining notes are on the crystal's structure and ground state.", "The gap of a halide in r²SCAN is typically 25 to 35% too narrow, by our tests."], "caution": "The crystal's structure or ground state is in some doubt; see the notes after the results.", "values": {"filled_shells": {"Cs 5p": {"electrons_per_atom": 6.0, "centre_eV": -5.42, "lower_mark_eV": -5.7, "upper_mark_eV": -3.8}, "Sb 5s": {"electrons_per_atom": 1.6, "centre_eV": -4.97, "lower_mark_eV": -8.3, "upper_mark_eV": -0.2}, "Sb 5p": {"electrons_per_atom": 1.2, "centre_eV": -3.38, "lower_mark_eV": -5.1, "upper_mark_eV": -0.4}, "F 2p": {"electrons_per_atom": 5.6, "centre_eV": -3.08, "lower_mark_eV": -5.3, "upper_mark_eV": -1.8}}, "shares_within_0.3_eV_of_the_valence_band_top_percent": {"F 2p": 49, "Sb 5s": 32, "Sb 5p": 17, "the rest": 2}, "shares_within_0.3_eV_of_the_conduction_band_bottom_percent": {"Sb 5p": 74, "F 2p": 14, "Sb 5s": 1, "the rest": 11}, "shares_of_the_highest_filled_state_percent": {"F 2p": 49, "Sb 5s": 31, "Sb 5p": 18, "the rest": 2}, "shares_of_the_lowest_empty_state_percent": {"Sb 5p": 74, "F 2p": 13, "the rest": 13}}, "structure": {"cell": {"a": 19.683, "b": 5.411, "c": 7.11, "beta": 83.63}, "sites": [["Cs", "4e", 0, 0.7829, 0.25], ["Sb", "8f", 0.1656, 0.256, 0.2357], ["F", "4c", 0.25, 0.25, 0], ["F", "8f", 0.07, 0.3117, 0.3514], ["F", "8f", 0.1182, 0.1253, 1.0313], ["F", "8f", 0.1606, 0.4064, 0.6473]], "relaxed_in": "r²SCAN", "starting_structure": "a calculated one from the Materials Project"}, "ground_state": {"method": "r²SCAN", "program": "our DFT code", "energy_above_hull_meV_per_atom": 20, "magnetic_order": "none"}, "notes_on_the_results": {"notes": ["The highest energy at which Cs 5p holds most of the states is −5.17 eV, and the next band begins 0.05 eV above that.", "The remaining notes are on the crystal's structure and ground state.", "The crystal's relaxation moved far from the starting structure.", "The crystal lies 20 meV per atom above another structure of this formula, a measured one (COD 4343796) in space group C2/c too but with its atoms arranged differently."]}, "run_times": {"this_property": ["Our DFT code, r²SCAN single point with density of states (20 atoms, 100 k-points, 968-point k-mesh for the density of states): 61 s on 16 vCPUs (AMD EPYC)."]}}